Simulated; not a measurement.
{"formula": "Zr3Mn2Ni4", "space_group": "P-1", "property": "relaxed structure and formation energy", "method": {"name": "r²SCAN", "program": "dft", "known_error": "On magnetic metals in our tests, it missed measured formation enthalpies by 0.08 eV per atom and volumes by 2% on average. Its competing phases and elements may have used any of our builds. Put on one zero, their energies agreed within 0.13 meV per atom in nine of ten, but about one magnetic run in fifty ended in another state."}, "notes": ["A learned potential took the relaxation's first steps, and DFT finished it. No distortion of lower symmetry was looked for, except any that an order of spins or orbitals brings, so the crystal may be unstable against one.", "The hull is built from a list of measured and predicted phases of these elements, in the same method. Most of those were relaxed by a learned potential and then loosely by DFT, which in a few left the potential's cell as it was.", "In our tests the cohesive energies of 22 transition metals missed by 0.4 eV per atom on average, and a compound carries its elements' errors in proportion.", "The states at the Fermi level are averaged over about 0.1 eV.", "A label such as Zr1 counts that element's sites, in the structure's order.", "Our list of phases has no other structure of this formula, so none was compared.", "The relaxed crystal is itself among the listed phases, one from the Materials Project.", "r²SCAN can give a metal moments that are too large, or that the real one lacks, and can choose the wrong order."], "values": {"formation_energy_eV_per_atom": -0.343, "energy_above_hull_meV_per_atom": 33, "cohesive_energy_eV_per_atom": 5.02, "band_gap_eV": 0.0, "states_at_fermi_level_per_eV_per_atom": 0.82, "unenhanced_sommerfeld_coefficient_mJ_per_K2_per_mol_of_atoms": 1.93, "density_g_per_cm3": 7.78, "volume_Å3_per_atom": 14.67, "magnetic_order": "ferrimagnetic", "kind_of_order_is_decided_in_this_method": true, "net_moment_μB_per_formula_unit": 5.22, "dimensions_of_bonding": 3, "is_polar": false, "nearest_neighbours_Å": {"Mn–Ni": 2.47, "Zr–Ni": 2.87, "Zr–Mn": 2.89}, "neighbours": {"Zr1": "8 Ni at 2.87 to 3.00 Å, 4 Mn at 2.89 to 2.99 Å and 4 Zr at 3.04 to 3.08 Å", "Zr2": "9 Ni at 2.87 to 2.98 Å, 3 Mn (1 at 2.92, 1 at 2.94 and 1 at 2.95 Å) and 4 Zr (3 at 3.04 and 1 at 3.05 Å)", "Zr3": "5 Mn at 2.90 to 2.98 Å, 7 Ni at 2.90 to 2.98 Å and 4 Zr (1 at 3.06, 1 at 3.07 and 2 at 3.08 Å)", "Mn1 and Mn2": "4 Ni at 2.48 to 2.50 Å, 2 Mn at 2.51 Å and 6 Zr at 2.90 to 2.99 Å [icosahedron]", "Mn3": "6 Ni at 2.47 to 2.51 Å and 6 Zr at 2.89 to 2.95 Å [icosahedron]", "Ni1": "4 Mn (2 at 2.49 and 2 at 2.50 Å), 2 Ni at 2.52 Å and 6 Zr (2 at 2.91, 2 at 2.94 and 2 at 2.98 Å) [icosahedron]", "Ni2, Ni4 and Ni5": "2 Mn at 2.47 to 2.51 Å, 4 Ni at 2.49 to 2.52 Å and 6 Zr at 2.87 to 2.98 Å [icosahedron]", "Ni3": "3 Mn (2 at 2.48 and 1 at 2.50 Å), 3 Ni (1 at 2.50 and 2 at 2.52 Å) and 6 Zr at 2.88 to 3.00 Å [icosahedron]"}, "lowest_mixture_of_other_formulas": [{"formula": "ZrNi", "space_group": "Cmcm", "share_of_atoms": 0.593, "formation_energy_eV_per_atom": -0.456, "structure_is_from": "the Materials Project"}, {"formula": "MnNi", "space_group": "Pm-3m", "share_of_atoms": 0.296, "formation_energy_eV_per_atom": -0.292, "structure_is_from": "the Materials Project"}, {"formula": "ZrMn2", "space_group": "P6_3/mmc", "share_of_atoms": 0.111, "formation_energy_eV_per_atom": -0.171, "structure_is_from": "the Materials Project"}], "energy_above_that_mixture_meV_per_atom": 33}, "structure": {"cell": {"a": 5.016, "b": 4.973, "c": 12.206, "alpha": 89.2, "beta": 90.54, "gamma": 119.86}, "sites": [["Zr", "2i", 0.1522, 0.8333, 0.7887], ["Zr", "2i", 0.1676, 0.8325, 0.5395], ["Zr", "2i", 0.4875, 0.4979, 0.8738], ["Mn", "1a", 0, 0, 0], ["Mn", "1d", 0.5, 0, 0], ["Mn", "2i", 0.3371, 0.6671, 0.3331], ["Ni", "1c", 0, 0.5, 0], ["Ni", "1h", 0.5, 0.5, 0.5], ["Ni", "2i", 0.1701, 0.8365, 0.1673], ["Ni", "2i", 0.1638, 0.3342, 0.6645], ["Ni", "2i", 0.3373, 0.1664, 0.3348]], "relaxed_in": "r²SCAN", "before_relaxation": {"source": "a calculated one from the Materials Project", "space_group": "P-1", "cell": {"a": 4.949, "b": 4.987, "c": 12.261, "alpha": 90, "beta": 90.19, "gamma": 119.5}, "sites": [["Zr", "2i", 0.164, 0.8362, 0.7911], ["Zr", "2i", 0.1692, 0.8302, 0.5428], ["Zr", "2i", 0.4976, 0.4959, 0.8758], ["Mn", "1a", 0, 0, 0], ["Mn", "1d", 0.5, 0, 0], ["Mn", "2i", 0.3324, 0.6669, 0.334], ["Ni", "1c", 0, 0.5, 0], ["Ni", "1h", 0.5, 0.5, 0.5], ["Ni", "2i", 0.1672, 0.8329, 0.1662], ["Ni", "2i", 0.1678, 0.3334, 0.6662], ["Ni", "2i", 0.3322, 0.1656, 0.3335]]}}, "notes_on_the_results": {"notes": ["The formation energy is relative to ω-Zr (lower in r²SCAN than its usual form), antiferromagnetic δ-Mn (lower in r²SCAN than its usual form) and ferromagnetic fcc Ni."]}, "run_times": {"relaxation_and_ground_state": ["The learned potential PET-OMat, first guess at the structure, which DFT may not use (18 atoms): 7 s on 4 vCPUs (AMD EPYC).", "r²SCAN single point, 2 runs (18 atoms, spin-polarised): 92 s (40 k-points) and 6.1 min (140 k-points, light settings) on 4 vCPUs.", "r²SCAN relaxation (18 atoms, 192 k-points, spin-polarised, 6 steps): 7 s on one H100 GPU.", "r²SCAN relaxation, 2 runs (36 atoms, spin-polarised, 5 steps): 2.5 min (96 k-points) and 2.8 min (80 k-points) on 16 vCPUs.", "r²SCAN single point, 10 runs (spin-polarised, light settings): from 52 s (18 atoms, 160 k-points) to 3.9 min (36 atoms, 80 k-points) on 4 vCPUs, summing to 24 min.", "r²SCAN single point, 10 runs (spin-polarised): from 23 s (18 atoms, 160 k-points, light settings) to 5.8 min (36 atoms, 180 k-points) on 16 vCPUs, summing to 17 min.", "r²SCAN single point, 4 runs (spin-polarised): from 4 s (36 atoms, 80 k-points, light settings) to 6 s (18 atoms, 360 k-points) on one H100 GPU, summing to 21 s.", "r²SCAN single point with band energies, 2 runs (18 atoms, 360 k-points, spin-polarised): 89 s (bands at 239 k-points) and 94 s (bands at 240 k-points) on 16 vCPUs (AMD EPYC).", "Together these used 8.9 vCPU-hours and 28 s of an H100."]}}